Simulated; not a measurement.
{"material": "amorphous Hf₀.₇Mg₀.₃O₁.₇ on 4H-SiC", "family": "amorphous insulators on GaN and silicon carbide", "design": {"channel": "4H-SiC", "host": "Hf", "guest": "Mg", "share": 0.3, "nitrogen": 0}, "what": "one periodic stack of amorphous Hf₀.₇Mg₀.₃O₁.₇ and 4H-SiC(0001), with two interfaces", "formula": "Hf26Mg11C120H24O75Si120", "method": "Quenched from the melt with the learned potential PET-MAD, and partly relaxed in r²SCAN with the channel's inner planes held. The barriers use this stack's line-up, HSE06 edges for the channel, and dielectric-dependent PBE0 edges for the vibrating glass. The channel is two mirrored halves, whose backs are capped with hydrogen and face each other across a gap.", "check_against_measurements": {"summary": "Barriers for holes were compared with 18 photoemission values from three groups, mostly of simple oxides on GaN. A change of insulator within one group's values was 0.63 eV off, against 1.03 eV for predicting no change, but among the metal oxides alone it was hardly better than predicting no change. Barriers for electrons failed the same check (1.6 eV off, no better than no change), and oxynitrides, the interface's own dipole and the other properties are unchecked.", "properties": {"barrier for holes": {"bar": "missed, with an error in a change of 0.63 eV, where 0.5 was allowed and predicting no change gives 1.03", "least_change_taken_as_resolved": "0.65 eV"}}, "failed": {"barrier for electrons": "an error in a change of 1.63 eV, against a bar of 0.50 and 1.60 for predicting no change"}}, "known_limit": "Against 12 measured cases on GaN and SiC, ten of this method's conduction edges were within about 0.8 eV, as often high as low. MgO's was about 3 eV too low, and that of an oxide of Al and Ti 1.5 eV too high. So a change in the barrier for electrons between insulators was no better than predicting none.", "caveats": ["By our own rule, a cell is partly crystallised if its cations' strongest Bragg peak is over half a perfect crystal's. Glassy ones have 0.15 to 0.4 of it, and some lie between.", "The hybrid's gaps of these glasses can miss those of real films by about 2 eV either way. Silica's is 9.9 eV against a measured 8.9 (Afanas'ev and Stesmans, 2000), and MgO's barriers on GaN are 2.3 eV for holes and 0.1 for electrons, against a measured 1.2 and 2.8 (Supardan and colleagues, 2019)."], "against_photoemission": "This very pair wasn't compared. In the check's HfO₂ on 4H-SiC, the insulator's conduction edge over the channel's valence edge is 0.23 eV above one group's measured value, and the barrier for holes is 0.57 eV above one group's measured value. This design may miss by another amount.", "quench_ps": 13.8, "partly_crystallised": false, "strongest_bragg_peak_of_the_cations": 0.376, "barriers_ev": {"electrons": 0.713, "holes": 2.238}, "r2scan_gap_at_one_k_point_ev": 2.663, "largest_force_left_ev_angstrom": 0.108, "structure_from_learned_potential": {"lattice_angstrom": [[9.228, 5.328, 0.0], [-9.228, 5.328, 0.0], [0.0, 0.0, 43.398]], "sites_fractional": [["Si", 0.004, 0.5033, 0.6303], ["Si", 0.1701, 0.8352, 0.6321], ["Si", 0.0006, 0.0035, 0.6341], ["Si", 0.1667, 0.3347, 0.6309], ["Si", 0.3359, 0.6694, 0.6297], ["Si", 0.337, 0.167, 0.6343], ["Si", 0.499, 0.5011, 0.6316], ["Si", 0.6693, 0.8329, 0.6306], ["Si", 0.5031, 0.0041, 0.6291], ["Si", 0.6708, 0.3357, 0.6306], ["Si", 0.8322, 0.6659, 0.6319], ["Si", 0.8347, 0.167, 0.6308], ["C", 0.1692, 0.6694, 0.6166], ["C", 0.3339, 0.0019, 0.6171], ["C", 0.1692, 0.1672, 0.6187], ["C", 0.3342, 0.5013, 0.6165], ["C", 0.5032, 0.8351, 0.6162], ["C", 0.5012, 0.3347, 0.6183], ["C", 0.6662, 0.6656, 0.6168], ["C", 0.835, 0.0004, 0.6173], ["C", 0.6701, 0.1699, 0.616], ["C", 0.8365, 0.5027, 0.6167], ["C", 0.0011, 0.8353, 0.619], ["C", 0.0007, 0.3345, 0.6165], ["Si", 0.167, 0.6673, 0.5731], ["Si", 0.3328, 0.0005, 0.5736], ["Si", 0.1671, 0.1662, 0.5744], ["Si", 0.3336, 0.5001, 0.5732], ["Si", 0.5007, 0.8335, 0.573], ["Si", 0.4996, 0.3332, 0.574], ["Si", 0.6664, 0.6662, 0.5734], ["Si", 0.8338, 0.0, 0.5736], ["Si", 0.6674, 0.1674, 0.573], ["Si", 0.8338, 0.5006, 0.5733], ["Si", 0.0002, 0.8341, 0.5744], ["Si", 0.9999, 0.3334, 0.5732], ["C", 0.1667, 0.5, 0.5591], ["C", 0.3333, 0.8333, 0.5591], ["C", 0.1667, 1.0, 0.5591], ["C", 0.3333, 0.3333, 0.5591], ["C", 0.5, 0.6667, 0.5591], ["C", 0.5, 0.1667, 0.5591], ["C", 0.6667, 0.5, 0.5591], ["C", 0.8333, 0.8333, 0.5591], ["C", 0.6667, 1.0, 0.5591], ["C", 0.8333, 0.3333, 0.5591], ["C", 0.0, 0.6667, 0.5591], ["C", 0.0, 0.1667, 0.5591], ["Si", 0.1667, 0.5, 0.5154], ["Si", 0.3333, 0.8333, 0.5154], ["Si", 0.1667, 1.0, 0.5154], ["Si", 0.3333, 0.3333, 0.5154], ["Si", 0.5, 0.6667, 0.5154], ["Si", 0.5, 0.1667, 0.5154], ["Si", 0.6667, 0.5, 0.5154], ["Si", 0.8333, 0.8333, 0.5154], ["Si", 0.6667, 1.0, 0.5154], ["Si", 0.8333, 0.3333, 0.5154], ["Si", 0.0, 0.6667, 0.5154], ["Si", 0.0, 0.1667, 0.5154], ["C", 0.1667, 0.6667, 0.5009], ["C", 0.3333, 0.0, 0.5009], ["C", 0.1667, 0.1667, 0.5009], ["C", 0.3333, 0.5, 0.5009], ["C", 0.5, 0.8333, 0.5009], ["C", 0.5, 0.3333, 0.5009], ["C", 0.6667, 0.6667, 0.5009], ["C", 0.8333, 0.0, 0.5009], ["C", 0.6667, 0.1667, 0.5009], ["C", 0.8333, 0.5, 0.5009], ["C", 0.0, 0.8333, 0.5009], ["C", 0.0, 0.3333, 0.5009], ["Si", 0.1667, 0.6667, 0.4574], ["Si", 0.3333, 0.0, 0.4574], ["Si", 0.1667, 0.1667, 0.4574], ["Si", 0.3333, 0.5, 0.4574], ["Si", 0.5, 0.8333, 0.4574], ["Si", 0.5, 0.3333, 0.4574], ["Si", 0.6667, 0.6667, 0.4574], ["Si", 0.8333, 0.0, 0.4574], ["Si", 0.6667, 0.1667, 0.4574], ["Si", 0.8333, 0.5, 0.4574], ["Si", 0.0, 0.8333, 0.4574], ["Si", 0.0, 0.3333, 0.4574], ["C", 1.0, 0.5, 0.443], ["C", 0.1667, 0.8333, 0.443], ["C", 0.0, 0.0, 0.443], ["C", 0.1667, 0.3333, 0.443], ["C", 0.3333, 0.6667, 0.443], ["C", 0.3333, 0.1667, 0.443], ["C", 0.5, 0.5, 0.443], ["C", 0.6667, 0.8333, 0.443], ["C", 0.5, 1.0, 0.443], ["C", 0.6667, 0.3333, 0.443], ["C", 0.8333, 0.6667, 0.443], ["C", 0.8333, 0.1667, 0.443], ["Si", 1.0, 0.5, 0.3994], ["Si", 0.1667, 0.8333, 0.3994], ["Si", 0.0, 0.0, 0.3994], ["Si", 0.1667, 0.3333, 0.3994], ["Si", 0.3333, 0.6667, 0.3994], ["Si", 0.3333, 0.1667, 0.3994], ["Si", 0.5, 0.5, 0.3994], ["Si", 0.6667, 0.8333, 0.3994], ["Si", 0.5, 1.0, 0.3994], ["Si", 0.6667, 0.3333, 0.3994], ["Si", 0.8333, 0.6667, 0.3994], ["Si", 0.8333, 0.1667, 0.3994], ["C", 0.1667, 0.6667, 0.3849], ["C", 0.3333, 0.0, 0.3849], ["C", 0.1667, 0.1667, 0.3849], ["C", 0.3333, 0.5, 0.3849], ["C", 0.5, 0.8333, 0.3849], ["C", 0.5, 0.3333, 0.3849], ["C", 0.6667, 0.6667, 0.3849], ["C", 0.8333, 0.0, 0.3849], ["C", 0.6667, 0.1667, 0.3849], ["C", 0.8333, 0.5, 0.3849], ["C", 0.0, 0.8333, 0.3849], ["C", 0.0, 0.3333, 0.3849], ["H", 0.1667, 0.6667, 0.3602], ["H", 0.3333, 0.0, 0.3602], ["H", 0.1667, 0.1667, 0.3602], ["H", 0.3333, 0.5, 0.3602], ["H", 0.5, 0.8333, 0.3602], ["H", 0.5, 0.3333, 0.3602], ["H", 0.6667, 0.6667, 0.3602], ["H", 0.8333, 0.0, 0.3602], ["H", 0.6667, 0.1667, 0.3602], ["H", 0.8333, 0.5, 0.3602], ["H", 0.0, 0.8333, 0.3602], ["H", 0.0, 0.3333, 0.3602], ["Si", 0.9967, 0.5003, 0.9996], ["Si", 0.1661, 0.8343, 0.9998], ["Si", 0.9991, 0.0015, 0.9989], ["Si", 0.1654, 0.3362, 0.9993], ["Si", 0.3351, 0.67, 0.9995], ["Si", 0.3308, 0.1652, 0.0003], ["Si", 0.4973, 0.4988, 0.0002], ["Si", 0.6673, 0.8354, 0.9984], ["Si", 0.5002, 0.0022, 0.9995], ["Si", 0.6642, 0.3352, 0.0], ["Si", 0.8334, 0.6706, 0.9985], ["Si", 0.8328, 0.1677, 0.9996], ["C", 0.1655, 0.6667, 0.0134], ["C", 0.333, 0.0005, 0.0144], ["C", 0.1651, 0.1685, 0.0135], ["C", 0.3316, 0.5011, 0.0143], ["C", 0.5016, 0.8359, 0.014], ["C", 0.4975, 0.3323, 0.0146], ["C", 0.6648, 0.668, 0.0134], ["C", 0.8332, 0.0011, 0.0135], ["C", 0.6672, 0.1693, 0.014], ["C", 0.8314, 0.5017, 0.0141], ["C", 0.0002, 0.8364, 0.0141], ["C", 0.9987, 0.3341, 0.0141], ["Si", 0.1664, 0.6666, 0.0576], ["Si", 0.3333, 0.0, 0.0579], ["Si", 0.1662, 0.1669, 0.0576], ["Si", 0.3329, 0.5001, 0.0578], ["Si", 0.5005, 0.8337, 0.0576], ["Si", 0.4997, 0.3331, 0.0581], ["Si", 0.6663, 0.6672, 0.0574], ["Si", 0.8332, 0.9999, 0.0576], ["Si", 0.6669, 0.1672, 0.0578], ["Si", 0.8331, 0.5005, 0.0577], ["Si", 0.9999, 0.834, 0.0576], ["Si", 0.9997, 0.3335, 0.0578], ["C", 0.1667, 0.5, 0.0724], ["C", 0.3333, 0.8333, 0.0724], ["C", 0.1667, 1.0, 0.0724], ["C", 0.3333, 0.3333, 0.0724], ["C", 0.5, 0.6667, 0.0724], ["C", 0.5, 0.1667, 0.0724], ["C", 0.6667, 0.5, 0.0724], ["C", 0.8333, 0.8333, 0.0724], ["C", 0.6667, 1.0, 0.0724], ["C", 0.8333, 0.3333, 0.0724], ["C", 0.0, 0.6667, 0.0724], ["C", 0.0, 0.1667, 0.0724], ["Si", 0.1667, 0.5, 0.116], ["Si", 0.3333, 0.8333, 0.116], ["Si", 0.1667, 1.0, 0.116], ["Si", 0.3333, 0.3333, 0.116], ["Si", 0.5, 0.6667, 0.116], ["Si", 0.5, 0.1667, 0.116], ["Si", 0.6667, 0.5, 0.116], ["Si", 0.8333, 0.8333, 0.116], ["Si", 0.6667, 1.0, 0.116], ["Si", 0.8333, 0.3333, 0.116], ["Si", 0.0, 0.6667, 0.116], ["Si", 0.0, 0.1667, 0.116], ["C", 0.1667, 0.6667, 0.1306], ["C", 0.3333, 0.0, 0.1306], ["C", 0.1667, 0.1667, 0.1306], ["C", 0.3333, 0.5, 0.1306], ["C", 0.5, 0.8333, 0.1306], ["C", 0.5, 0.3333, 0.1306], ["C", 0.6667, 0.6667, 0.1306], ["C", 0.8333, 0.0, 0.1306], ["C", 0.6667, 0.1667, 0.1306], ["C", 0.8333, 0.5, 0.1306], ["C", 0.0, 0.8333, 0.1306], ["C", 0.0, 0.3333, 0.1306], ["Si", 0.1667, 0.6667, 0.1741], ["Si", 0.3333, 0.0, 0.1741], ["Si", 0.1667, 0.1667, 0.1741], ["Si", 0.3333, 0.5, 0.1741], ["Si", 0.5, 0.8333, 0.1741], ["Si", 0.5, 0.3333, 0.1741], ["Si", 0.6667, 0.6667, 0.1741], ["Si", 0.8333, 0.0, 0.1741], ["Si", 0.6667, 0.1667, 0.1741], ["Si", 0.8333, 0.5, 0.1741], ["Si", 0.0, 0.8333, 0.1741], ["Si", 0.0, 0.3333, 0.1741], ["C", 1.0, 0.5, 0.1884], ["C", 0.1667, 0.8333, 0.1884], ["C", 0.0, 0.0, 0.1884], ["C", 0.1667, 0.3333, 0.1884], ["C", 0.3333, 0.6667, 0.1884], ["C", 0.3333, 0.1667, 0.1884], ["C", 0.5, 0.5, 0.1884], ["C", 0.6667, 0.8333, 0.1884], ["C", 0.5, 1.0, 0.1884], ["C", 0.6667, 0.3333, 0.1884], ["C", 0.8333, 0.6667, 0.1884], ["C", 0.8333, 0.1667, 0.1884], ["Si", 1.0, 0.5, 0.2321], ["Si", 0.1667, 0.8333, 0.2321], ["Si", 0.0, 0.0, 0.2321], ["Si", 0.1667, 0.3333, 0.2321], ["Si", 0.3333, 0.6667, 0.2321], ["Si", 0.3333, 0.1667, 0.2321], ["Si", 0.5, 0.5, 0.2321], ["Si", 0.6667, 0.8333, 0.2321], ["Si", 0.5, 1.0, 0.2321], ["Si", 0.6667, 0.3333, 0.2321], ["Si", 0.8333, 0.6667, 0.2321], ["Si", 0.8333, 0.1667, 0.2321], ["C", 0.1667, 0.6667, 0.2466], ["C", 0.3333, 0.0, 0.2466], ["C", 0.1667, 0.1667, 0.2466], ["C", 0.3333, 0.5, 0.2466], ["C", 0.5, 0.8333, 0.2466], ["C", 0.5, 0.3333, 0.2466], ["C", 0.6667, 0.6667, 0.2466], ["C", 0.8333, 0.0, 0.2466], ["C", 0.6667, 0.1667, 0.2466], ["C", 0.8333, 0.5, 0.2466], ["C", 0.0, 0.8333, 0.2466], ["C", 0.0, 0.3333, 0.2466], ["H", 0.1667, 0.6667, 0.2713], ["H", 0.3333, 0.0, 0.2713], ["H", 0.1667, 0.1667, 0.2713], ["H", 0.3333, 0.5, 0.2713], ["H", 0.5, 0.8333, 0.2713], ["H", 0.5, 0.3333, 0.2713], ["H", 0.6667, 0.6667, 0.2713], ["H", 0.8333, 0.0, 0.2713], ["H", 0.6667, 0.1667, 0.2713], ["H", 0.8333, 0.5, 0.2713], ["H", 0.0, 0.8333, 0.2713], ["H", 0.0, 0.3333, 0.2713], ["O", 0.6803, 0.999, 0.7186], ["O", 0.6665, 0.4775, 0.9079], ["Hf", 0.1193, 0.0987, 0.8194], ["Hf", 0.6744, 0.6531, 0.701], ["O", 0.603, 0.7945, 0.8315], ["Hf", 0.966, 0.7804, 0.8677], ["O", 0.1603, 0.3471, 0.9609], ["Mg", 0.6485, 0.6366, 0.8176], ["O", 0.5414, 0.866, 0.7719], ["O", 0.8252, 0.3335, 0.9099], ["O", 0.5984, 0.2598, 0.8516], ["Hf", 0.842, 0.334, 0.6966], ["O", 0.7905, 0.8076, 0.7884], ["O", 0.8403, 0.1718, 0.6687], ["O", 0.6762, 0.2536, 0.7262], ["O", 0.9823, 0.487, 0.9614], ["O", 0.1707, 0.3491, 0.6683], ["O", 0.9129, 0.5244, 0.7202], ["O", 0.7781, 0.6123, 0.8521], ["Hf", 0.5847, 0.89, 0.8698], ["O", 0.4847, 0.0788, 0.7928], ["O", 0.1081, 0.7508, 0.8381], ["O", 0.7217, 0.0742, 0.8403], ["O", 0.2475, 0.7381, 0.7864], ["O", 0.2793, 0.2787, 0.795], ["Hf", 0.8861, 0.0399, 0.7079], ["O", 0.5236, 0.1816, 0.9107], ["Hf", 0.3738, 0.6715, 0.7618], ["Hf", 0.3906, 0.0767, 0.8768], ["Mg", 0.662, 0.1632, 0.9367], ["O", 0.9789, 0.6075, 0.8903], ["O", 0.8261, 0.824, 0.7228], ["O", 0.8109, 0.6541, 0.6692], ["Hf", 0.9655, 0.8462, 0.761], ["O", 0.4486, 0.5581, 0.7841], ["O", 0.409, 0.1663, 0.7372], ["O", 0.1501, 0.276, 0.8482], ["Hf", 0.5529, 0.0632, 0.749], ["Hf", 0.7242, 0.9473, 0.8009], ["O", 0.6943, 0.7965, 0.8923], ["O", 0.9925, 0.0146, 0.6717], ["O", 0.1707, 0.8439, 0.9621], ["Mg", 0.4958, 0.8447, 0.9391], ["O", 0.7422, 0.1309, 0.777], ["Hf", 0.9759, 0.262, 0.7688], ["Hf", 0.1543, 0.9752, 0.9331], ["O", 0.2092, 0.5732, 0.8413], ["O", 0.8855, 0.3901, 0.7815], ["Hf", 0.9941, 0.337, 0.9323], ["Mg", 0.9284, 0.2094, 0.8546], ["Hf", 0.1986, 0.6685, 0.8811], ["Mg", 0.5272, 0.291, 0.6996], ["Mg", 0.5801, 0.5802, 0.8848], ["O", 0.3436, 0.6751, 0.6679], ["Hf", 0.7723, 0.4266, 0.8751], ["Hf", 0.5101, 0.8568, 0.6935], ["Hf", 0.4346, 0.3414, 0.7622], ["O", 0.219, 0.8839, 0.8956], ["Mg", 0.2006, 0.2846, 0.8917], ["O", 0.3514, 0.1644, 0.6721], ["Hf", 0.3078, 0.4891, 0.6979], ["O", 0.3222, 0.1592, 0.9618], ["O", 0.5094, 0.0041, 0.6663], ["O", 0.3896, 0.8994, 0.7233], ["O", 0.6161, 0.4808, 0.7287], ["O", 0.2821, 0.0777, 0.8392], ["O", 0.8376, 0.6745, 0.9618], ["O", 0.6758, 0.849, 0.9599], ["O", 0.9681, 0.8843, 0.9079], ["O", 0.9505, 0.1345, 0.8063], ["O", 0.1436, 0.9626, 0.7887], ["Hf", 0.4739, 0.3244, 0.9315], ["O", 0.8365, 0.1699, 0.9609], ["O", 0.6813, 0.3351, 0.6683], ["O", 0.4948, 0.6767, 0.7193], ["O", 0.1505, 0.4562, 0.7852], ["O", 0.4766, 0.511, 0.8449], ["O", 0.944, 0.6577, 0.7794], ["O", 0.0987, 0.8391, 0.7268], ["O", 0.4149, 0.9254, 0.8506], ["O", 0.5083, 0.006, 0.9621], ["O", 0.3951, 0.4328, 0.9067], ["O", 0.2197, 0.592, 0.7243], ["Mg", 0.8283, 0.5169, 0.9401], ["O", 0.6224, 0.3779, 0.7876], ["Hf", 0.102, 0.6758, 0.705], ["Hf", 0.3002, 0.4543, 0.8228], ["O", 0.6667, 0.8249, 0.6692], ["O", 0.9755, 0.1691, 0.903], ["O", 0.9534, 0.2606, 0.7225], ["O", 0.2733, 0.1525, 0.9034], ["O", 0.6699, 0.0081, 0.9098], ["Hf", 0.825, 0.9519, 0.9243], ["Hf", 0.0487, 0.5699, 0.8057], ["Hf", 0.2942, 0.9204, 0.8118], ["O", 0.4803, 0.4798, 0.9627], ["O", 0.8866, 0.3895, 0.8392], ["O", 0.0004, 0.0038, 0.9601], ["O", 0.6553, 0.3354, 0.9616], ["O", 0.4062, 0.7554, 0.8971], ["O", 0.491, 0.5055, 0.6705], ["Hf", 0.6908, 0.2535, 0.8111], ["O", 0.9836, 0.067, 0.7495], ["O", 0.9697, 0.9415, 0.8446], ["O", 0.0077, 0.5088, 0.6685], ["Mg", 0.7839, 0.4759, 0.7562], ["Mg", 0.3305, 0.5156, 0.9388], ["Mg", 0.2692, 0.0049, 0.7047], ["O", 0.3139, 0.373, 0.7311], ["O", 0.1589, 0.483, 0.9054], ["O", 0.349, 0.6765, 0.962], ["O", 0.1776, 0.8307, 0.67]]}, "structure_after_r2scan": {"lattice_angstrom": [[9.228, 5.328, 0.0], [-9.228, 5.328, 0.0], [0.0, 0.0, 43.398]], "sites_fractional": [["Si", 0.0029, 0.5009, 0.6304], ["Si", 0.1689, 0.8332, 0.6322], ["Si", 0.0002, 0.0014, 0.6341], ["Si", 0.1656, 0.3321, 0.6311], ["Si", 0.3344, 0.6673, 0.6299], ["Si", 0.3362, 0.1652, 0.6344], ["Si", 0.498, 0.4994, 0.6317], ["Si", 0.6691, 0.8319, 0.6308], ["Si", 0.5017, 0.0023, 0.6297], ["Si", 0.6701, 0.3338, 0.6309], ["Si", 0.8314, 0.6641, 0.6322], ["Si", 0.8337, 0.1649, 0.6309], ["C", 0.1682, 0.6675, 0.6167], ["C", 0.3331, 0.0001, 0.6172], ["C", 0.1687, 0.1655, 0.6187], ["C", 0.3331, 0.4995, 0.6167], ["C", 0.5024, 0.8337, 0.6166], ["C", 0.5009, 0.3334, 0.6184], ["C", 0.6656, 0.6646, 0.6171], ["C", 0.8345, 0.9989, 0.6174], ["C", 0.6688, 0.1677, 0.6162], ["C", 0.8356, 0.5009, 0.6169], ["C", 0.0002, 0.8334, 0.619], ["C", 0.9999, 0.3325, 0.6167], ["Si", 0.1668, 0.6669, 0.5733], ["Si", 0.3327, 0.0002, 0.5737], ["Si", 0.1671, 0.1659, 0.5744], ["Si", 0.3334, 0.4998, 0.5733], ["Si", 0.5006, 0.8333, 0.5732], ["Si", 0.4997, 0.3331, 0.5741], ["Si", 0.6663, 0.6661, 0.5735], ["Si", 0.8337, 0.9997, 0.5737], ["Si", 0.6673, 0.167, 0.5731], ["Si", 0.8337, 0.5003, 0.5735], ["Si", 0.0, 0.8336, 0.5744], ["Si", 0.9998, 0.333, 0.5733], ["C", 0.1667, 0.5, 0.5591], ["C", 0.3333, 0.8333, 0.5591], ["C", 0.1667, 1.0, 0.5591], ["C", 0.3333, 0.3333, 0.5591], ["C", 0.5, 0.6667, 0.5591], ["C", 0.5, 0.1667, 0.5591], ["C", 0.6667, 0.5, 0.5591], ["C", 0.8333, 0.8333, 0.5591], ["C", 0.6667, 1.0, 0.5591], ["C", 0.8333, 0.3333, 0.5591], ["C", 0.0, 0.6667, 0.5591], ["C", 0.0, 0.1667, 0.5591], ["Si", 0.1667, 0.5, 0.5154], ["Si", 0.3333, 0.8333, 0.5154], ["Si", 0.1667, 1.0, 0.5154], ["Si", 0.3333, 0.3333, 0.5154], ["Si", 0.5, 0.6667, 0.5154], ["Si", 0.5, 0.1667, 0.5154], ["Si", 0.6667, 0.5, 0.5154], ["Si", 0.8333, 0.8333, 0.5154], ["Si", 0.6667, 1.0, 0.5154], ["Si", 0.8333, 0.3333, 0.5154], ["Si", 0.0, 0.6667, 0.5154], ["Si", 0.0, 0.1667, 0.5154], ["C", 0.1667, 0.6667, 0.5009], ["C", 0.3333, 0.0, 0.5009], ["C", 0.1667, 0.1667, 0.5009], ["C", 0.3333, 0.5, 0.5009], ["C", 0.5, 0.8333, 0.5009], ["C", 0.5, 0.3333, 0.5009], ["C", 0.6667, 0.6667, 0.5009], ["C", 0.8333, 0.0, 0.5009], ["C", 0.6667, 0.1667, 0.5009], ["C", 0.8333, 0.5, 0.5009], ["C", 0.0, 0.8333, 0.5009], ["C", 0.0, 0.3333, 0.5009], ["Si", 0.1667, 0.6667, 0.4574], ["Si", 0.3333, 0.0, 0.4574], ["Si", 0.1667, 0.1667, 0.4574], ["Si", 0.3333, 0.5, 0.4574], ["Si", 0.5, 0.8333, 0.4574], ["Si", 0.5, 0.3333, 0.4574], ["Si", 0.6667, 0.6667, 0.4574], ["Si", 0.8333, 0.0, 0.4574], ["Si", 0.6667, 0.1667, 0.4574], ["Si", 0.8333, 0.5, 0.4574], ["Si", 0.0, 0.8333, 0.4574], ["Si", 0.0, 0.3333, 0.4574], ["C", 1.0, 0.5, 0.443], ["C", 0.1667, 0.8333, 0.443], ["C", 0.0, 0.0, 0.443], ["C", 0.1667, 0.3333, 0.443], ["C", 0.3333, 0.6667, 0.443], ["C", 0.3333, 0.1667, 0.443], ["C", 0.5, 0.5, 0.443], ["C", 0.6667, 0.8333, 0.443], ["C", 0.5, 1.0, 0.443], ["C", 0.6667, 0.3333, 0.443], ["C", 0.8333, 0.6667, 0.443], ["C", 0.8333, 0.1667, 0.443], ["Si", 1.0, 0.5, 0.3994], ["Si", 0.1667, 0.8333, 0.3994], ["Si", 0.0, 0.0, 0.3994], ["Si", 0.1667, 0.3333, 0.3994], ["Si", 0.3333, 0.6667, 0.3994], ["Si", 0.3333, 0.1667, 0.3994], ["Si", 0.5, 0.5, 0.3994], ["Si", 0.6667, 0.8333, 0.3994], ["Si", 0.5, 1.0, 0.3994], ["Si", 0.6667, 0.3333, 0.3994], ["Si", 0.8333, 0.6667, 0.3994], ["Si", 0.8333, 0.1667, 0.3994], ["C", 0.1667, 0.6667, 0.3849], ["C", 0.3333, 0.0, 0.3849], ["C", 0.1667, 0.1667, 0.3849], ["C", 0.3333, 0.5, 0.3849], ["C", 0.5, 0.8333, 0.3849], ["C", 0.5, 0.3333, 0.3849], ["C", 0.6667, 0.6667, 0.3849], ["C", 0.8333, 0.0, 0.3849], ["C", 0.6667, 0.1667, 0.3849], ["C", 0.8333, 0.5, 0.3849], ["C", 0.0, 0.8333, 0.3849], ["C", 0.0, 0.3333, 0.3849], ["H", 0.1667, 0.6667, 0.3602], ["H", 0.3333, 0.0, 0.3602], ["H", 0.1667, 0.1667, 0.3602], ["H", 0.3333, 0.5, 0.3602], ["H", 0.5, 0.8333, 0.3602], ["H", 0.5, 0.3333, 0.3602], ["H", 0.6667, 0.6667, 0.3602], ["H", 0.8333, 0.0, 0.3602], ["H", 0.6667, 0.1667, 0.3602], ["H", 0.8333, 0.5, 0.3602], ["H", 0.0, 0.8333, 0.3602], ["H", 0.0, 0.3333, 0.3602], ["Si", 0.9963, 0.4983, 0.9998], ["Si", 0.1657, 0.8333, 0.0001], ["Si", 0.9985, 0.9995, 0.9996], ["Si", 0.165, 0.335, 0.9997], ["Si", 0.3347, 0.6685, 1.0], ["Si", 0.3302, 0.1639, 0.0006], ["Si", 0.497, 0.4971, 0.0005], ["Si", 0.6661, 0.8332, 0.9993], ["Si", 0.4996, 0.0008, 0.0001], ["Si", 0.6636, 0.3337, 0.0003], ["Si", 0.8327, 0.6684, 0.9989], ["Si", 0.8325, 0.1658, 1.0], ["C", 0.165, 0.6655, 0.0135], ["C", 0.3326, 0.9993, 0.0147], ["C", 0.1647, 0.1673, 0.0137], ["C", 0.3315, 0.4999, 0.0145], ["C", 0.5007, 0.8345, 0.0145], ["C", 0.4971, 0.3309, 0.0148], ["C", 0.6645, 0.6662, 0.0137], ["C", 0.8326, 0.9995, 0.0139], ["C", 0.667, 0.168, 0.0141], ["C", 0.8314, 0.5002, 0.0142], ["C", 0.9995, 0.8345, 0.0144], ["C", 0.9984, 0.3326, 0.0143], ["Si", 0.1662, 0.6663, 0.0576], ["Si", 0.3332, 0.9998, 0.058], ["Si", 0.1661, 0.1667, 0.0577], ["Si", 0.3329, 0.4999, 0.0579], ["Si", 0.5003, 0.8334, 0.0578], ["Si", 0.4995, 0.3327, 0.0581], ["Si", 0.6662, 0.6667, 0.0575], ["Si", 0.8332, 0.9997, 0.0577], ["Si", 0.667, 0.1671, 0.0578], ["Si", 0.833, 0.5, 0.0577], ["Si", 0.9998, 0.8335, 0.0577], ["Si", 0.9996, 0.3331, 0.0579], ["C", 0.1667, 0.5, 0.0724], ["C", 0.3333, 0.8333, 0.0724], ["C", 0.1667, 1.0, 0.0724], ["C", 0.3333, 0.3333, 0.0724], ["C", 0.5, 0.6667, 0.0724], ["C", 0.5, 0.1667, 0.0724], ["C", 0.6667, 0.5, 0.0724], ["C", 0.8333, 0.8333, 0.0724], ["C", 0.6667, 1.0, 0.0724], ["C", 0.8333, 0.3333, 0.0724], ["C", 0.0, 0.6667, 0.0724], ["C", 0.0, 0.1667, 0.0724], ["Si", 0.1667, 0.5, 0.116], ["Si", 0.3333, 0.8333, 0.116], ["Si", 0.1667, 1.0, 0.116], ["Si", 0.3333, 0.3333, 0.116], ["Si", 0.5, 0.6667, 0.116], ["Si", 0.5, 0.1667, 0.116], ["Si", 0.6667, 0.5, 0.116], ["Si", 0.8333, 0.8333, 0.116], ["Si", 0.6667, 1.0, 0.116], ["Si", 0.8333, 0.3333, 0.116], ["Si", 0.0, 0.6667, 0.116], ["Si", 0.0, 0.1667, 0.116], ["C", 0.1667, 0.6667, 0.1306], ["C", 0.3333, 0.0, 0.1306], ["C", 0.1667, 0.1667, 0.1306], ["C", 0.3333, 0.5, 0.1306], ["C", 0.5, 0.8333, 0.1306], ["C", 0.5, 0.3333, 0.1306], ["C", 0.6667, 0.6667, 0.1306], ["C", 0.8333, 0.0, 0.1306], ["C", 0.6667, 0.1667, 0.1306], ["C", 0.8333, 0.5, 0.1306], ["C", 0.0, 0.8333, 0.1306], ["C", 0.0, 0.3333, 0.1306], ["Si", 0.1667, 0.6667, 0.1741], ["Si", 0.3333, 0.0, 0.1741], ["Si", 0.1667, 0.1667, 0.1741], ["Si", 0.3333, 0.5, 0.1741], ["Si", 0.5, 0.8333, 0.1741], ["Si", 0.5, 0.3333, 0.1741], ["Si", 0.6667, 0.6667, 0.1741], ["Si", 0.8333, 0.0, 0.1741], ["Si", 0.6667, 0.1667, 0.1741], ["Si", 0.8333, 0.5, 0.1741], ["Si", 0.0, 0.8333, 0.1741], ["Si", 0.0, 0.3333, 0.1741], ["C", 1.0, 0.5, 0.1884], ["C", 0.1667, 0.8333, 0.1884], ["C", 0.0, 0.0, 0.1884], ["C", 0.1667, 0.3333, 0.1884], ["C", 0.3333, 0.6667, 0.1884], ["C", 0.3333, 0.1667, 0.1884], ["C", 0.5, 0.5, 0.1884], ["C", 0.6667, 0.8333, 0.1884], ["C", 0.5, 1.0, 0.1884], ["C", 0.6667, 0.3333, 0.1884], ["C", 0.8333, 0.6667, 0.1884], ["C", 0.8333, 0.1667, 0.1884], ["Si", 1.0, 0.5, 0.2321], ["Si", 0.1667, 0.8333, 0.2321], ["Si", 0.0, 0.0, 0.2321], ["Si", 0.1667, 0.3333, 0.2321], ["Si", 0.3333, 0.6667, 0.2321], ["Si", 0.3333, 0.1667, 0.2321], ["Si", 0.5, 0.5, 0.2321], ["Si", 0.6667, 0.8333, 0.2321], ["Si", 0.5, 1.0, 0.2321], ["Si", 0.6667, 0.3333, 0.2321], ["Si", 0.8333, 0.6667, 0.2321], ["Si", 0.8333, 0.1667, 0.2321], ["C", 0.1667, 0.6667, 0.2466], ["C", 0.3333, 0.0, 0.2466], ["C", 0.1667, 0.1667, 0.2466], ["C", 0.3333, 0.5, 0.2466], ["C", 0.5, 0.8333, 0.2466], ["C", 0.5, 0.3333, 0.2466], ["C", 0.6667, 0.6667, 0.2466], ["C", 0.8333, 0.0, 0.2466], ["C", 0.6667, 0.1667, 0.2466], ["C", 0.8333, 0.5, 0.2466], ["C", 0.0, 0.8333, 0.2466], ["C", 0.0, 0.3333, 0.2466], ["H", 0.1667, 0.6667, 0.2713], ["H", 0.3333, 0.0, 0.2713], ["H", 0.1667, 0.1667, 0.2713], ["H", 0.3333, 0.5, 0.2713], ["H", 0.5, 0.8333, 0.2713], ["H", 0.5, 0.3333, 0.2713], ["H", 0.6667, 0.6667, 0.2713], ["H", 0.8333, 0.0, 0.2713], ["H", 0.6667, 0.1667, 0.2713], ["H", 0.8333, 0.5, 0.2713], ["H", 0.0, 0.8333, 0.2713], ["H", 0.0, 0.3333, 0.2713], ["O", 0.6791, 0.9942, 0.7191], ["O", 0.664, 0.4729, 0.9082], ["Hf", 0.1269, 0.0957, 0.8179], ["Hf", 0.6711, 0.6485, 0.7008], ["O", 0.5997, 0.7882, 0.8325], ["Hf", 0.9644, 0.7817, 0.8683], ["O", 0.1592, 0.3458, 0.9613], ["Mg", 0.6428, 0.6314, 0.8183], ["O", 0.541, 0.8597, 0.7724], ["O", 0.8249, 0.3342, 0.9105], ["O", 0.6003, 0.2522, 0.8524], ["Hf", 0.8413, 0.3299, 0.6968], ["O", 0.7937, 0.8053, 0.7901], ["O", 0.8371, 0.1669, 0.6689], ["O", 0.6771, 0.2507, 0.7271], ["O", 0.9811, 0.4823, 0.9618], ["O", 0.1683, 0.3429, 0.6685], ["O", 0.9122, 0.5209, 0.7201], ["O", 0.7731, 0.6183, 0.8544], ["Hf", 0.5826, 0.8851, 0.871], ["O", 0.4841, 0.0721, 0.7932], ["O", 0.1055, 0.749, 0.8384], ["O", 0.7299, 0.0654, 0.8422], ["O", 0.2497, 0.7332, 0.7869], ["O", 0.2809, 0.275, 0.7948], ["Hf", 0.8839, 0.0344, 0.7075], ["O", 0.5199, 0.1747, 0.9115], ["Hf", 0.3733, 0.6661, 0.7618], ["Hf", 0.389, 0.0734, 0.8773], ["Mg", 0.6612, 0.1612, 0.9373], ["O", 0.9769, 0.6094, 0.8913], ["O", 0.8209, 0.8174, 0.7234], ["O", 0.8101, 0.6515, 0.6696], ["Hf", 0.9626, 0.8399, 0.7607], ["O", 0.4493, 0.5564, 0.785], ["O", 0.407, 0.1631, 0.7372], ["O", 0.1532, 0.2683, 0.8485], ["Hf", 0.554, 0.0577, 0.7495], ["Hf", 0.7214, 0.9404, 0.8017], ["O", 0.6901, 0.7922, 0.8936], ["O", 0.9923, 0.0095, 0.6718], ["O", 0.1696, 0.8438, 0.9625], ["Mg", 0.4928, 0.8431, 0.9397], ["O", 0.7415, 0.1256, 0.7781], ["Hf", 0.9748, 0.2545, 0.7689], ["Hf", 0.1533, 0.9742, 0.9335], ["O", 0.2053, 0.5675, 0.8419], ["O", 0.8863, 0.3838, 0.7803], ["Hf", 0.9929, 0.333, 0.9324], ["Mg", 0.9327, 0.1357, 0.8574], ["Hf", 0.1951, 0.6655, 0.8812], ["Mg", 0.5264, 0.2852, 0.6996], ["Mg", 0.5821, 0.5774, 0.8846], ["O", 0.3412, 0.672, 0.6683], ["Hf", 0.7716, 0.425, 0.8755], ["Hf", 0.5083, 0.854, 0.6935], ["Hf", 0.4347, 0.3384, 0.7619], ["O", 0.2163, 0.8819, 0.896], ["Mg", 0.204, 0.2863, 0.8919], ["O", 0.3503, 0.1625, 0.6721], ["Hf", 0.3041, 0.4853, 0.6976], ["O", 0.3209, 0.1571, 0.9622], ["O", 0.5063, 0.0019, 0.667], ["O", 0.3898, 0.8954, 0.7239], ["O", 0.6144, 0.4769, 0.7287], ["O", 0.2837, 0.0736, 0.839], ["O", 0.8358, 0.6704, 0.9622], ["O", 0.672, 0.8448, 0.9609], ["O", 0.9639, 0.8775, 0.9091], ["O", 0.9522, 0.1244, 0.8056], ["O", 0.1395, 0.9519, 0.7891], ["Hf", 0.4729, 0.322, 0.932], ["O", 0.8361, 0.166, 0.9613], ["O", 0.6811, 0.3324, 0.6687], ["O", 0.4926, 0.6732, 0.7192], ["O", 0.1479, 0.4473, 0.7861], ["O", 0.4717, 0.5032, 0.8454], ["O", 0.9396, 0.6515, 0.779], ["O", 0.0976, 0.8343, 0.727], ["O", 0.4128, 0.9197, 0.8513], ["O", 0.5083, 0.0044, 0.9628], ["O", 0.3956, 0.4325, 0.9072], ["O", 0.2161, 0.5872, 0.7245], ["Mg", 0.8294, 0.5151, 0.94], ["O", 0.6211, 0.3734, 0.7877], ["Hf", 0.1003, 0.6718, 0.7047], ["Hf", 0.2955, 0.4488, 0.8234], ["O", 0.6672, 0.8245, 0.6696], ["O", 0.9771, 0.16, 0.9045], ["O", 0.9513, 0.2544, 0.7225], ["O", 0.2734, 0.1515, 0.9035], ["O", 0.6687, 0.0043, 0.9108], ["Hf", 0.8216, 0.9453, 0.9262], ["Hf", 0.0437, 0.5642, 0.8052], ["Hf", 0.2951, 0.9134, 0.8123], ["O", 0.479, 0.4763, 0.9631], ["O", 0.8772, 0.4195, 0.836], ["O", 0.9989, 0.0008, 0.9608], ["O", 0.6544, 0.3329, 0.9619], ["O", 0.4017, 0.7522, 0.898], ["O", 0.4889, 0.5039, 0.6706], ["Hf", 0.6931, 0.2552, 0.8113], ["O", 0.9857, 0.0612, 0.7486], ["O", 0.9749, 0.9607, 0.8488], ["O", 0.0072, 0.5041, 0.6687], ["Mg", 0.7816, 0.4675, 0.7556], ["Mg", 0.3296, 0.5146, 0.9391], ["Mg", 0.2668, 0.0008, 0.7044], ["O", 0.314, 0.3749, 0.7317], ["O", 0.1572, 0.4807, 0.9059], ["O", 0.3491, 0.6746, 0.9626], ["O", 0.1767, 0.8281, 0.6701]]}, "definitions": "The barrier for holes is the channel's valence edge less the insulator's, and that for electrons is the insulator's conduction edge less the channel's. By our own rule, the glass's valence edge passes over one filled level for every 20 anions, which in oxides usually puts it 0.2 to 0.7 eV under the highest, and with nitrogen can put it further. Its conduction edge passes over up to as many empty levels that are spread over fewer than ten atoms.", "run_times": ["r²SCAN and HSE06 on the channel's crystal (8 atoms): 8 s on 16 vCPUs (Intel Xeon).", "melt, quench and vibrations of the glass with PET-MAD, 6 runs (108 atoms): 838 to 2,374 s each on 4 vCPUs (AMD EPYC, Intel Xeon).", "r²SCAN relaxation of the glass in the DFT code, 6 runs (108 atoms): 96 to 877 s each on 16 vCPUs (AMD EPYC).", "levels of the glass in the DFT code, once with HSE06 and twice with dielectric-dependent PBE0, 6 runs (108 atoms): 447 to 866 s each on 16 vCPUs (AMD EPYC).", "melt and quench of the insulator on the channel with PET-MAD, 10 runs (280 atoms): 1,397 to 1,761 s each on 16 vCPUs (AMD EPYC).", "r²SCAN relaxation of the stack in the DFT code, 10 runs (376 atoms): 265 to 769 s each on 16 vCPUs (AMD EPYC, Intel Xeon)."]}